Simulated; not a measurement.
{"formula": "BeSb2F12", "space_group": "P1", "property": "refractive index and optical absorption", "method": {"name": "r²SCAN+rVV10 by independent particles, moved to HSE06's gap, without excitons, local fields, phonons or spin–orbit coupling", "program": "dft", "known_error": "In our tests on 54 crystals with direct gaps over 1.2 eV, it missed the refractive index measured below the gap by 3% on average, while Abbe numbers were about a quarter too high, and absorption near the edge was often only half the measured."}, "notes": ["Local fields would lower the index and the absorption most for light polarised perpendicular to its layers. In our tests on four layered semiconductors, that index less the one within the layers was 0.2 to 0.6 too high, so a large birefringence may be half the real one, and a small one many times too small or of the wrong sign. If p, d or f levels of Sb form a band edge, spin–orbit coupling mixes them, which can brighten a weak or forbidden transition, though not one that parity forbids, and can shrink the spread between polarisations.", "The onsets rest on HSE06's gap, which is too narrow in such halides, and leave out excitons, which lower a real edge and so take back part of that error. In our tests on five, that gap lay from 1.5 eV under the measured edge of absorption to 0.3 above it.", "The remaining notes are on the crystal's structure and ground state.", "The gap of a halide in r²SCAN+rVV10 is typically 25 to 35% too narrow, by our tests."], "structure": {"cell": {"a": 4.866, "b": 4.816, "c": 8.459, "alpha": 74.2, "beta": 83.88, "gamma": 79.77}, "sites": [["Be", "1a", 0, 0, 0], ["Sb", "1a", 0.0367, 0.3483, 0.2819], ["Sb", "1a", 0.5714, 0.8674, 0.7545], ["F", "1a", 0.1362, 0.7248, 0.1306], ["F", "1a", 0.1566, 0.4326, 0.4611], ["F", "1a", 0.2109, 0.0624, 0.8441], ["F", "1a", 0.388, 0.1717, 0.2199], ["F", "1a", 0.4088, 0.8413, 0.5725], ["F", "1a", 0.4577, 0.5321, 0.896], ["F", "1a", 0.656, 0.2387, 0.6533], ["F", "1a", 0.6831, 0.5694, 0.2825], ["F", "1a", 0.7206, 0.9333, 0.9537], ["F", "1a", 0.9101, -0.0005, 0.3907], ["F", "1a", 0.9388, 0.273, 0.0709], ["F", "1a", 0.9299, 0.6699, 0.7257]], "relaxed_in": "r²SCAN+rVV10", "starting_structure": "a guess, made by putting other elements into another crystal's structure, and relaxing or resizing it with learned potentials"}, "values": {"refractive_index_at_long_wavelengths": 1.47, "electronic_permittivity": 2.15, "refractive_index_at_589_nm": 1.47, "refractive_index_at_589_nm_by_polarisation": {"at 7° from c": 1.47, "at 27° from a": 1.48, "at 41° from b": 1.48}, "birefringence_at_long_wavelengths": 0.01, "birefringence_at_589_nm": 0.01, "abbe_number": 81, "onset_of_direct_absorption_at_1_per_μm_eV": 7.09, "onset_above_band_gap_eV": 0.11, "onset_of_direct_absorption_at_10_per_μm_eV": 7.58, "direct_absorption_at_589_nm_per_μm": 0, "efficiency_of_an_ideal_solar_cell_0.5_μm_thick_by_direct_absorption_percent": 0.0}, "ground_state": {"method": "r²SCAN+rVV10", "program": "dft", "energy_above_hull_meV_per_atom": 0, "magnetic_order": "none"}, "notes_on_the_results": {"notes": ["Every transition is moved up by 1.51 eV, which makes the least direct gap 7.05 eV, as in HSE06. The band gap in HSE06 is 6.99 eV, and without phonons nothing is absorbed between the two.", "The transition across r²SCAN+rVV10's least direct gap, at Γ, is weak: its Kane energy 2|p|²/m is 0.52 eV, as a mean over polarisations. No transition at that point up to 3.0 eV higher has a mean Kane energy of 1 eV.", "Some polarisation reaches 1 per μm at 7.06 eV, and at 7.23 eV all of them do, a spread of 0.18 eV. The first polarisation lies at 25° from b and the last at 23° from c, 89° apart.", "Up to 14 eV, the mean ε₂, smoothed by 0.1 eV, has peaks of 1.1 at 8.3 eV, 1.3 at 11.4 eV and 1.7 at 12.5 eV."]}, "run_times": {"this_property": ["HSE06 single point with band energies (15 atoms, 32 k-points, bands at 5 k-points): 26 s on 16 vCPUs (Intel Xeon).", "r²SCAN+rVV10 single point with independent-particle optics (15 atoms, 108 k-points, 103 bands, k·p interpolation between the k-points): 38 s on 16 vCPUs (Intel Xeon).", "r²SCAN+rVV10 single point with independent-particle optics (15 atoms, 108 k-points, 1 k-point for the optics, 30 empty bands): 29 s on 16 vCPUs (Intel Xeon).", "Together these used 25 vCPU-minutes."]}}